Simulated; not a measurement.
{"formula": "CaPd2PtB", "space_group": "P4mm", "property": "electric field gradients and quadrupole couplings", "method": {"name": "r²SCAN", "program": "our DFT code", "known_error": "These runs use's own PAW data, which differ from the ground state's."}, "notes": ["The gradients are for atoms at rest. Vzz is the tensor's principal value of largest size. A coupling is the size of eQVzz/h, for the isotope's tabulated quadrupole moment Q (Stone, IAEA, INDC(NDS)-0833, 2021).", "Spin–orbit coupling is left out, which can move the gradients at and beside Pt. In our tests it moved some heavy elements' by next to nothing, and Bi's in Bi₂Se₃ by over half.", "We haven't compared a gradient at Pt with measurement, so the known error doesn't cover it."], "caution": "Some of these results are doubtful; see the notes after them.", "values": {"sites": {"Ca": {"Vzz_1e21_V_per_m2": 1.06, "asymmetry": 0.0, "isotope": "43Ca", "quadrupole_coupling_size_MHz": 1.04, "highest_NQR_line_MHz": 0.224}, "Pd": {"Vzz_1e21_V_per_m2": -4.96, "asymmetry": 0.87, "isotope": "105Pd", "quadrupole_coupling_size_MHz": 79.2, "highest_NQR_line_MHz": 21.4}, "Pt": {"Vzz_1e21_V_per_m2": -22.5, "asymmetry": 0.0, "Vzz_axis": "along c (towards a neighbouring B)"}, "B": {"Vzz_1e21_V_per_m2": -0.97, "asymmetry": 0.0, "isotope": "11B", "quadrupole_coupling_size_MHz": 0.948, "highest_NQR_line_MHz": 0.474}}}, "structure": {"cell": {"a": 4.038, "c": 4.801}, "sites": [["Ca", "1a", 0, 0, 0], ["Pd", "2c", 0.5, 0, 0.4893], ["Pt", "1b", 0.5, 0.5, 0.8955], ["B", "1b", 0.5, 0.5, 0.3133]], "relaxed_in": "r²SCAN", "starting_structure": "a calculated one, made by putting other elements into a structure from the Materials Project or the Crystallography Open Database and relaxing it with the learned potential PET-OMat"}, "ground_state": {"method": "r²SCAN", "program": "our DFT code", "energy_above_hull_meV_per_atom": 37, "magnetic_order": "none"}, "notes_on_the_results": {"notes": ["By Löwdin's projections in our DFT code, Pt's d orbitals hold 9.01 electrons, and dxy + dx²−y² − (dxz + dyz)/2 − dz² is +0.32, with z along the axis of Vzz. These counts move charge from anions to cations, so they compare only between sites with like neighbours, and to about 0.03 electron. A positive imbalance makes Vzz more positive, but uneven p orbitals, which aren't counted, often outweigh it.", "The gradient at Pd and Pt is what is left of large parts that cancel. In our repeats of gradients over 0.3 × 10²¹ V/m² that passed our other checks, our DFT code's and VASP's sizes differed by over a quarter at 3 of 36 sites of Pd.", "At Ca, Pd and B, a coarser mesh of k-points may change the gradient by up to a quarter, or by 0.04 × 10²¹ V/m² where it is small.", "Where the asymmetry is near 1, Vzz's sign and axis say little."]}, "run_times": {"this_property": ["Our DFT code, r²SCAN single point with electric field gradients (5 atoms, 4,800 k-points): 76 s on 4 vCPUs (Intel Xeon).", "Our DFT code, r²SCAN single point with electric field gradients on a coarser k-mesh as a check (5 atoms, 2,366 k-points): 23 s on 4 vCPUs (Intel Xeon).", "Our DFT code, r²SCAN single point (5 atoms, 1,134 k-points): 18 s on 4 vCPUs (AMD EPYC).", "Together these used 7.8 vCPU-minutes."]}}